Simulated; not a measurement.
{"formula": "BaMnO(BO3)", "space_group": "Pnma", "property": "dielectric response", "method": {"name": "r²SCAN+U (U = 1.7 eV on Mn) finite displacements for the vibrations and the Born charges, by forces and Berry phases, and HSE06 perturbation theory for the electronic permittivity, at 0 K, in its magnetic order", "program": "dft", "known_error": "In our tests of this method on magnetic insulators in which HSE06 gave a value, most of them with a U, the electronic permittivity was typically 5% from the measured one (12 crystals, whose mean errors reached 10%), and the static one typically 7% (15, many measured at room temperature, whose mean errors reached 21%)."}, "notes": ["Perturbation theory here doesn't take r²SCAN with spin, so the electronic permittivity is HSE06's, on the same structure.", "The indices and the reflectance, at normal incidence, hold well below the gap and above the vibrations, and the polarisability is by Clausius and Mossotti's relation. A single permittivity is a mean over directions, and the single index and the reflectance follow from the mean electronic permittivity. The principal indices are listed lowest first, and the birefringence is their spread.", "Tensors have x along a and y in the plane of a and b, and a Born tensor is that of the atom at its site's listed position, with a row for each direction of the field. An element's sites are numbered in the structure's order.", "The listed frequencies are harmonic, at Γ and transverse, with each degenerate set given once. Stability away from Γ wasn't calculated.", "The remaining notes are on the crystal's structure and ground state.", "In our tests on oxides, the gap in r²SCAN with a U missed measured ones by 0.5 eV on average, and was about as often too wide as too narrow.", "r²SCAN+U can choose the wrong magnetic order, or give one to a crystal that really has none."], "caution": "The crystal's structure or ground state is in some doubt; see the notes after the results.", "structure": {"cell": {"a": 6.45, "b": 6.137, "c": 9.028}, "sites": [["Ba", "4c", 0.0111, 0.25, 0.3693], ["Mn", "4a", 0, 0, 0], ["B", "4c", 0.2876, 0.25, 0.7414], ["O", "4c", 0.2477, 0.25, 0.8909], ["O", "4c", 0.406, 0.25, 0.4035], ["O", "8d", 0.1924, 0.5532, 0.1666]], "relaxed_in": "r²SCAN+U (U = 1.7 eV on Mn)", "starting_structure": "a guess, made by putting other elements into another crystal's structure, and relaxing or resizing it with learned potentials"}, "values": {"static_permittivity": 12.9, "electronic_permittivity": 3.7, "ionic_permittivity": 9.18, "refractive_index": 1.92, "principal_refractive_indices": [1.828, 1.941, 2.0], "birefringence": 0.171, "reflectance_below_the_gap": 0.1, "electronic_polarisability_Å3_per_formula_unit": 10.1, "static_permittivity_tensor": [[12.8, 0, 0], [0, 15.9, 0], [0, 0, 9.97]], "electronic_permittivity_tensor": [[3.34, 0, 0], [0, 4.0, 0], [0, 0, 3.77]], "born_charges_e": [{"site": "Ba", "mean": 2.79, "tensor": [[3.16, 0, 0.05], [0, 2.25, 0], [-0.05, 0, 2.96]]}, {"site": "Mn", "mean": 3.24, "tensor": [[2.62, -0.24, 0.19], [-0.81, 4.17, 0.59], [0.17, -0.04, 2.93]]}, {"site": "B", "mean": 2.26, "tensor": [[0.61, 0, -0.8], [0, 3.06, 0], [-0.41, 0, 3.1]]}, {"site": "O1", "mean": -2.11, "tensor": [[-1.64, 0, 0.61], [0, -1.74, 0], [0.33, 0, -2.96]]}, {"site": "O2", "mean": -2.3, "tensor": [[-1.74, 0, -0.39], [0, -3.23, 0], [-0.41, 0, -1.94]]}, {"site": "O3", "mean": -1.93, "tensor": [[-1.5, -0.1, -0.46], [-0.13, -2.25, -0.57], [-0.42, -0.63, -2.04]]}], "infrared_active_frequencies_cm-1": [83, 89, 90, 108, 134, 143, 146, 163, 165, 189, 206, 237, 244, 258, 305, 329, 339, 357, 396, 397, 427, 440, 583, 587, 598, 604, 637, 647, 714, 759, 922, 928, 1180, 1234, 1235], "permittivity_that_each_adds": [0.1, 0.0, 0.07, 2.78, 0.0, 2.45, 0.85, 0.0, 0.04, 0.16, 0.09, 0.09, 0.31, 0.0, 0.29, 0.11, 0.06, 0.03, 0.0, 0.12, 0.24, 0.22, 0.51, 0.03, 0.06, 0.08, 0.0, 0.02, 0.05, 0.0, 0.01, 0.0, 0.19, 0.02, 0.19], "other_optical_frequencies_cm-1": [21, 66, 73, 85, 93, 114, 115, 119, 132, 151, 160, 162, 177, 195, 212, 230, 234, 236, 260, 294, 304, 329, 329, 346, 346, 375, 400, 506, 520, 572, 577, 604, 604, 610, 624, 632, 649, 711, 761, 914, 925, 1166, 1194, 1202, 1212, 1311], "highest_polar_longitudinal_frequency_cm-1": 1335}, "ground_state": {"method": "r²SCAN+U", "program": "dft", "energy_above_hull_meV_per_atom": 0, "magnetic_order": "ferromagnetic", "kind_of_order_is_decided_in_this_method": false}, "notes_on_the_results": {"notes": ["Of the 9.18 that the ions add to the mean permittivity, 2.78 comes from the vibration at 108 cm⁻¹ (kinetic energy 52% O, 33% Mn and 11% Ba), 2.45 from that at 143 cm⁻¹ (49% O and 35% Ba) and 0.85 from that at 146 cm⁻¹ (50% Ba, 27% O and 19% Mn). The lowest vibration that adds 0.1 or more is at 83 cm⁻¹ (70% Ba, 16% Mn and 13% O), and adds 0.10. The polar vibrations' mean frequency, weighted by what each adds and taken over inverse squares, is 144 cm⁻¹.", "The lowest optical vibration's kinetic energy is 49% Mn, 32% Ba and 17% O, and the highest one's 72% B and 28% O.", "The structure's symmetry forbids piezoelectricity.", "For comparison, the crystal was relaxed again and calculated wholly in PBEsol, with a U of 3.9 eV on Mn. Its volume there is 1.0% smaller. Its gap on the k-mesh is then 1.74 eV. That gives a mean electronic permittivity of 4.34 and a static one of 13.4, with the lowest vibration at 37 cm⁻¹. That relaxation, and any run in PBEsol with phonons or Berry phases, count in this record's times, but not in its values.", "The remaining notes are on the crystal's structure and ground state.", "The magnetic order is undecided, since the lowest states are too close to rank with confidence.", "The gap depends on the order: in r²SCAN+U and on the same k-points, another state, with opposed spins and no net moment, has a gap that is 0.19 eV wider."]}, "run_times": {"this_property": ["r²SCAN+U finite-difference Γ-point phonons with their ground state (28 atoms, 54 k-points, spin-polarised): 8.0 min on 16 vCPUs (AMD EPYC).", "r²SCAN+U single point with Berry-phase polarisation, 26 runs (28 atoms, 100 k-points, spin-polarised): 18 to 54 s each on 16 vCPUs (AMD EPYC), summing to 17 min.", "HSE06 single point (28 atoms, 18 k-points, spin-polarised): 4.4 min on 16 vCPUs (AMD EPYC).", "HSE06 DFPT permittivity and Born charges with their ground state (28 atoms, 18 k-points, further k-points of its own for the field's response, spin-polarised): 4.9 min on 32 vCPUs (AMD EPYC).", "PBEsol+U single point, 2 runs (28 atoms, 24 k-points, spin-polarised): 21 to 24 s each on 4 vCPUs (AMD EPYC).", "PBEsol+U single point (28 atoms, 96 k-points, spin-polarised): 18 s on 16 vCPUs (AMD EPYC).", "PBEsol+U search for the lowest filling of the orbitals (28 atoms, 8 k-points, spin-polarised, light settings): 13 s on 4 vCPUs (AMD EPYC).", "PBEsol+U relaxation (28 atoms, 24 k-points, spin-polarised, 6 steps): 17 s on 16 vCPUs (AMD EPYC).", "PBEsol+U single point with band energies, 2 runs (28 atoms, 96 k-points, spin-polarised): 19 s (bands at 4 k-points) and 35 s (bands at 66 k-points) on 16 vCPUs (AMD EPYC).", "PBEsol+U DFPT Γ-point phonons, permittivity and Born charges with their ground state (28 atoms, 54 k-points, further k-points of its own for the field's response, spin-polarised): 3.0 min on 16 vCPUs (AMD EPYC).", "Together these used 12 vCPU-hours."]}}